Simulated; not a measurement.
{"series": "A free film of polar orthorhombic (Pca2₁) HfO2 with (110) faces, 8 layers of cations thick, at its crystal's own lattice, with n × (HF taken up) on each face of the cell", "what_changes": "the number n", "about": "These values are gathered from the members' own records, and the series may have further members that aren't given here. A pair of members is compared in the methods that have both. The methods disagree on it if two put it in opposite orders, each by more than any stated margin, and it's otherwise too close to tell if one is within that margin. Signs are counted likewise. A percentage is null where the mean size is within the margin. Agreement between methods doesn't show that they're right.", "quantities": [{"quantity": "the mean surface energy of its two faces, against free HF at 0 K, in J/m²", "methods_and_checks": ["Single points, in VASP unless another code is named, on r²SCAN+rVV10 structures that the learned potential PET-MAD searched, at 0 K with static nuclei. One-shot HSE06 is HSE06's energy and levels on r²SCAN+rVV10's orbitals, without self-consistency. It hasn't been checked against measurements. A search with twice the effort, from another seed, found a lower form, by over 0.02 J/m², in 3 of 34 films with an ending or moved ions that keep their phase. The largest gain was 0.09 J/m², or 8% of their mean surface energy. The records give the forms so found, but a film with no such start may have missed as much."], "members": [{"member": "n = 1", "r²SCAN+rVV10": 0.76, "r²SCAN": 0.546, "PBEsol": 0.507, "LDA": 0.59, "one-shot HSE06": 0.46, "HSE06": 0.455}, {"member": "n = 3", "r²SCAN+rVV10": -0.96, "r²SCAN": -1.069, "PBEsol": -0.984, "LDA": -1.208, "one-shot HSE06": -0.957}], "agreement": {"margin": 0.02, "all methods": {"on_each_member's_sign": {"agree": 2, "disagree": 0}, "on_each_pair's_order": {"agree": 1, "disagree": 0}}, "r²SCAN against r²SCAN+rVV10": {"on_each_member's_sign": {"agree": 2, "disagree": 0}, "on_each_pair's_order": {"agree": 1, "disagree": 0}, "mean_difference": -0.161, "mean_absolute_difference_as_percent_of_the_mean_size": 18.8, "mean_absolute_difference_in_changes_between_members_as_percent_of_their_mean_size": 6.1}, "PBEsol against r²SCAN+rVV10": {"on_each_member's_sign": {"agree": 2, "disagree": 0}, "on_each_pair's_order": {"agree": 1, "disagree": 0}, "mean_difference": -0.139, "mean_absolute_difference_as_percent_of_the_mean_size": 16.1, "mean_absolute_difference_in_changes_between_members_as_percent_of_their_mean_size": 13.3}, "LDA against r²SCAN+rVV10": {"on_each_member's_sign": {"agree": 2, "disagree": 0}, "on_each_pair's_order": {"agree": 1, "disagree": 0}, "mean_difference": -0.209, "mean_absolute_difference_as_percent_of_the_mean_size": 24.3, "mean_absolute_difference_in_changes_between_members_as_percent_of_their_mean_size": 4.5}, "one-shot HSE06 against r²SCAN+rVV10": {"on_each_member's_sign": {"agree": 2, "disagree": 0}, "on_each_pair's_order": {"agree": 1, "disagree": 0}, "mean_difference": -0.148, "mean_absolute_difference_as_percent_of_the_mean_size": 17.6, "mean_absolute_difference_in_changes_between_members_as_percent_of_their_mean_size": 17.6}}}, {"quantity": "the film's energy over the compound's usual crystal, against free HF at 0 K, in meV per cation", "methods_and_checks": ["Single points, in VASP unless another code is named, on r²SCAN+rVV10 structures that the learned potential PET-MAD searched, at 0 K with static nuclei. One-shot HSE06 is HSE06's energy and levels on r²SCAN+rVV10's orbitals, without self-consistency. It hasn't been checked against measurements. A search with twice the effort, from another seed, found a lower form, by over 0.02 J/m², in 3 of 34 films with an ending or moved ions that keep their phase. The largest gain was 0.09 J/m², or 8% of their mean surface energy. The records give the forms so found, but a film with no such start may have missed as much."], "members": [{"member": "n = 1", "r²SCAN+rVV10": 261.1, "r²SCAN": 217.2, "PBEsol": 204.2, "LDA": 216.5, "one-shot HSE06": 202.9, "HSE06": 202.0}, {"member": "n = 3", "r²SCAN+rVV10": -228.5, "r²SCAN": -242.6, "PBEsol": -220.1, "LDA": -295.2, "one-shot HSE06": -200.5}], "agreement": {"margin": 3.0, "all methods": {"on_each_member's_sign": {"agree": 2, "disagree": 0}, "on_each_pair's_order": {"agree": 1, "disagree": 0}}, "r²SCAN against r²SCAN+rVV10": {"on_each_member's_sign": {"agree": 2, "disagree": 0}, "on_each_pair's_order": {"agree": 1, "disagree": 0}, "mean_difference": -29.0, "mean_absolute_difference_as_percent_of_the_mean_size": 11.8, "mean_absolute_difference_in_changes_between_members_as_percent_of_their_mean_size": 6.1}, "PBEsol against r²SCAN+rVV10": {"on_each_member's_sign": {"agree": 2, "disagree": 0}, "on_each_pair's_order": {"agree": 1, "disagree": 0}, "mean_difference": -24.3, "mean_absolute_difference_as_percent_of_the_mean_size": 13.3, "mean_absolute_difference_in_changes_between_members_as_percent_of_their_mean_size": 13.3}, "LDA against r²SCAN+rVV10": {"on_each_member's_sign": {"agree": 2, "disagree": 0}, "on_each_pair's_order": {"agree": 1, "disagree": 0}, "mean_difference": -55.7, "mean_absolute_difference_as_percent_of_the_mean_size": 22.7, "mean_absolute_difference_in_changes_between_members_as_percent_of_their_mean_size": 4.5}, "one-shot HSE06 against r²SCAN+rVV10": {"on_each_member's_sign": {"agree": 2, "disagree": 0}, "on_each_pair's_order": {"agree": 1, "disagree": 0}, "mean_difference": -15.1, "mean_absolute_difference_as_percent_of_the_mean_size": 17.6, "mean_absolute_difference_in_changes_between_members_as_percent_of_their_mean_size": 17.6}}}, {"quantity": "the film's gap, in eV", "methods_and_checks": ["Single points, in VASP unless another code is named, on r²SCAN+rVV10 structures that the learned potential PET-MAD searched, at 0 K with static nuclei. One-shot HSE06 is HSE06's energy and levels on r²SCAN+rVV10's orbitals, without self-consistency. The crystals' ionisation energies in HSE06, one-shot or self-consistent, against 9 from photoemission on oxides and GaN: 7% off on average (our mark is 10%), and 3 are too large in size; the changes between them are 71% off (mark 50%), and 24 of 27 go the right way. This missed our marks. A search with twice the effort, from another seed, found a lower form, by over 0.02 J/m², in 3 of 34 films with an ending or moved ions that keep their phase. The largest gain was 0.09 J/m², or 8% of their mean surface energy. The records give the forms so found, but a film with no such start may have missed as much. With hydrogen on the faces, the levels depend on which of several nearly tied arrangements is lowest. In 33 of our first 94 watered films with several forms, those within 0.1 eV of each other differed by over 0.5 eV in the vacuum's step, and by up to 1.9 eV, or 30% of an ionisation energy. One-shot gaps are wider than self-consistent ones by 10% in TiO2, 32% in CeO2, and within 5% of them in our other compounds that had both."], "members": [{"member": "n = 1", "r²SCAN+rVV10": 4.77, "one-shot HSE06": 5.99, "HSE06": 5.87}, {"member": "n = 3", "r²SCAN+rVV10": 5.06, "one-shot HSE06": 6.32}], "agreement": {"margin": 0.05, "all methods": {"on_each_member's_sign": {"agree": 2, "disagree": 0}, "on_each_pair's_order": {"agree": 1, "disagree": 0}}, "one-shot HSE06 against r²SCAN+rVV10": {"on_each_member's_sign": {"agree": 2, "disagree": 0}, "on_each_pair's_order": {"agree": 1, "disagree": 0}, "mean_difference": 1.24, "mean_absolute_difference_as_percent_of_the_mean_size": 25.2, "mean_absolute_difference_in_changes_between_members_as_percent_of_their_mean_size": 13.8}}}, {"quantity": "the crystal's ionisation energy through the film's faces, as their mean, in eV", "methods_and_checks": ["Single points, in VASP unless another code is named, on r²SCAN+rVV10 structures that the learned potential PET-MAD searched, at 0 K with static nuclei. One-shot HSE06 is HSE06's energy and levels on r²SCAN+rVV10's orbitals, without self-consistency. The crystals' ionisation energies in HSE06, one-shot or self-consistent, against 9 from photoemission on oxides and GaN: 7% off on average (our mark is 10%), and 3 are too large in size; the changes between them are 71% off (mark 50%), and 24 of 27 go the right way. This missed our marks. A search with twice the effort, from another seed, found a lower form, by over 0.02 J/m², in 3 of 34 films with an ending or moved ions that keep their phase. The largest gain was 0.09 J/m², or 8% of their mean surface energy. The records give the forms so found, but a film with no such start may have missed as much. With hydrogen on the faces, the levels depend on which of several nearly tied arrangements is lowest. In 33 of our first 94 watered films with several forms, those within 0.1 eV of each other differed by over 0.5 eV in the vacuum's step, and by up to 1.9 eV, or 30% of an ionisation energy. One-shot gaps are wider than self-consistent ones by 10% in TiO2, 32% in CeO2, and within 5% of them in our other compounds that had both."], "members": [{"member": "n = 1", "r²SCAN+rVV10": 7.65, "one-shot HSE06": 8.4, "HSE06": 8.42}, {"member": "n = 3", "r²SCAN+rVV10": 7.9, "one-shot HSE06": 8.65}], "agreement": {"margin": 0.05, "all methods": {"on_each_member's_sign": {"agree": 2, "disagree": 0}, "on_each_pair's_order": {"agree": 1, "disagree": 0}}, "one-shot HSE06 against r²SCAN+rVV10": {"on_each_member's_sign": {"agree": 2, "disagree": 0}, "on_each_pair's_order": {"agree": 1, "disagree": 0}, "mean_difference": 0.75, "mean_absolute_difference_as_percent_of_the_mean_size": 9.6, "mean_absolute_difference_in_changes_between_members_as_percent_of_their_mean_size": 0.0}}}, {"quantity": "the energy of the change from the bare film, against free HF at 0 K, in eV for each (HF taken up)", "methods_and_checks": ["Single points, in VASP unless another code is named, on r²SCAN+rVV10 structures that the learned potential PET-MAD searched, at 0 K with static nuclei. One-shot HSE06 is HSE06's energy and levels on r²SCAN+rVV10's orbitals, without self-consistency. It hasn't been checked against measurements. A search with twice the effort, from another seed, found a lower form, by over 0.02 J/m², in 3 of 34 films with an ending or moved ions that keep their phase. The largest gain was 0.09 J/m², or 8% of their mean surface energy. The records give the forms so found, but a film with no such start may have missed as much."], "members": [{"member": "n = 1", "r²SCAN+rVV10": -2.991, "r²SCAN": -2.906, "PBEsol": -2.677, "LDA": -2.922, "one-shot HSE06": -2.759, "HSE06": -2.755}, {"member": "n = 3", "r²SCAN+rVV10": -2.303, "r²SCAN": -2.195, "PBEsol": -2.024, "LDA": -2.339, "one-shot HSE06": -1.996}], "agreement": {"margin": 0.03, "all methods": {"on_each_member's_sign": {"agree": 2, "disagree": 0}, "on_each_pair's_order": {"agree": 1, "disagree": 0}}, "r²SCAN against r²SCAN+rVV10": {"on_each_member's_sign": {"agree": 2, "disagree": 0}, "on_each_pair's_order": {"agree": 1, "disagree": 0}, "mean_difference": 0.0965, "mean_absolute_difference_as_percent_of_the_mean_size": 3.6, "mean_absolute_difference_in_changes_between_members_as_percent_of_their_mean_size": 3.3}, "PBEsol against r²SCAN+rVV10": {"on_each_member's_sign": {"agree": 2, "disagree": 0}, "on_each_pair's_order": {"agree": 1, "disagree": 0}, "mean_difference": 0.296, "mean_absolute_difference_as_percent_of_the_mean_size": 11.2, "mean_absolute_difference_in_changes_between_members_as_percent_of_their_mean_size": 5.1}, "LDA against r²SCAN+rVV10": {"on_each_member's_sign": {"agree": 2, "disagree": 0}, "on_each_pair's_order": {"agree": 1, "disagree": 0}, "mean_difference": 0.0165, "mean_absolute_difference_as_percent_of_the_mean_size": 2.0, "mean_absolute_difference_in_changes_between_members_as_percent_of_their_mean_size": 15.3}, "one-shot HSE06 against r²SCAN+rVV10": {"on_each_member's_sign": {"agree": 2, "disagree": 0}, "on_each_pair's_order": {"agree": 1, "disagree": 0}, "mean_difference": 0.27, "mean_absolute_difference_as_percent_of_the_mean_size": 10.2, "mean_absolute_difference_in_changes_between_members_as_percent_of_their_mean_size": 10.9}}}, {"quantity": "the mean surface stress, in N/m", "methods_and_checks": ["Single points, in VASP unless another code is named, on r²SCAN+rVV10 structures that the learned potential PET-MAD searched, at 0 K with static nuclei. One-shot HSE06 is HSE06's energy and levels on r²SCAN+rVV10's orbitals, without self-consistency. It hasn't been checked against measurements. A search with twice the effort, from another seed, found a lower form, by over 0.02 J/m², in 3 of 34 films with an ending or moved ions that keep their phase. The largest gain was 0.09 J/m², or 8% of their mean surface energy. The records give the forms so found, but a film with no such start may have missed as much."], "members": [{"member": "n = 1", "r²SCAN+rVV10": -0.57}, {"member": "n = 3", "r²SCAN+rVV10": -0.35}]}, {"quantity": "the polar shift in the film's middle, as a percentage of the crystal's", "methods_and_checks": ["Single points, in VASP unless another code is named, on r²SCAN+rVV10 structures that the learned potential PET-MAD searched, at 0 K with static nuclei. One-shot HSE06 is HSE06's energy and levels on r²SCAN+rVV10's orbitals, without self-consistency. It hasn't been checked against measurements. A search with twice the effort, from another seed, found a lower form, by over 0.02 J/m², in 3 of 34 films with an ending or moved ions that keep their phase. The largest gain was 0.09 J/m², or 8% of their mean surface energy. The records give the forms so found, but a film with no such start may have missed as much. With hydrogen on the faces, the levels depend on which of several nearly tied arrangements is lowest. In 33 of our first 94 watered films with several forms, those within 0.1 eV of each other differed by over 0.5 eV in the vacuum's step, and by up to 1.9 eV, or 30% of an ionisation energy."], "members": [{"member": "n = 1", "r²SCAN+rVV10": 95.0}, {"member": "n = 3", "r²SCAN+rVV10": 96.0}]}]}